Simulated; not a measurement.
{"formula": "Ag3CrO6", "space_group": "Cmc2_1", "property": "band gap", "method": {"name": "HSE06, without phonons or spin–orbit coupling", "program": "dft", "known_error": "In our tests HSE06 and r²SCAN disagreed on which magnets are half-metals, as on Co₂MnSi and Co₂FeSi, and we have no test of one spin's gap against measurement."}, "notes": ["HSE06 exaggerates a metal's splitting of the spins, and can make a half-metal of one that really has no such gap, or no moments.", "The calculation keeps the crystal's symmetry, so it could miss a gap that needs orbitals or charges to order, or atoms to pair.", "The remaining notes are on the crystal's structure and ground state.", "Without a U, r²SCAN can turn an insulating oxide or halide with moments into a metal.", "r²SCAN can give a metal moments that are too large, or that the real one lacks, and can choose the wrong order."], "caution": "The crystal's structure or ground state is in some doubt; see the notes after the results.", "values": {"band_gap_eV": 0.0, "gap_of_one_spin_eV": 1.99, "sizes_of_the_largest_moments_within_atomic_spheres_μB": {"Ag": 0.28, "Cr": 0.18, "O": 0.12}}, "structure": {"cell": {"a": 8.922, "b": 10.504, "c": 5.876}, "sites": [["Ag", "4a", 0, 0.0161, 0], ["Ag", "8b", 0.1913, 0.3707, 0.1017], ["Cr", "4a", 0, 0.3328, 0.639], ["O", "4a", 0, 0.2785, 0.9087], ["O", "4a", 0, 0.491, 0.6435], ["O", "8b", 0.1504, 0.2821, 0.5054], ["O", "8b", 0.1522, 0.0033, 0.2503]], "relaxed_in": "r²SCAN", "starting_structure": "a calculated one from the Alexandria database"}, "ground_state": {"method": "r²SCAN", "program": "dft", "energy_above_hull_meV_per_atom": 74, "band_gap_eV": 0.0, "magnetic_order": "ferromagnetic"}, "notes_on_the_results": {"notes": ["The bands touch, cross or nearly do, so any gap is under 0.05 eV.", "The band edges aren't followed once the gap has closed, so how far the bands overlap or have crossed is unknown.", "It is a half-metal in HSE06: the majority spin has a gap of 1.99 eV, with the Fermi level about 0.7 eV above the gap's lower edge.", "In r²SCAN it is a half-metal too.", "The remaining notes are on the crystal's structure and ground state.", "The crystal's relaxation moved far from the starting structure."]}, "run_times": {"this_property": ["HSE06 single point with band energies (20 atoms, 54 k-points, bands at 15 k-points, spin-polarised): 2.6 min on 16 vCPUs (AMD EPYC).", "PBEsol+U single point (20 atoms, 3×3×3 k-mesh, spin-polarised): 17 s on 4 vCPUs (AMD EPYC).", "HSE06 single point (20 atoms, 54 k-points, spin-polarised): 82 s on 16 vCPUs (AMD EPYC).", "Together these used 65 vCPU-minutes."]}}